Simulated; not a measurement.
{"formula": "KH2AsO4", "space_group": "I-42d", "property": "effective masses", "method": {"name": "r²SCAN without spin–orbit coupling or phonons, as the bare bands' conductivity masses, averaged over each edge's carriers at 300 K", "program": "The DFT code and BoltzTraP2 26.3.1", "known_error": "We have no test on bands as narrow as its holes', whose masses depend strongly on the functional, and whose real carriers often hop as small polarons, while in our tests the electrons' masses of 12 semiconductors were 8% off HSE06's."}, "notes": ["A carrier's mass is the harmonic mean over directions.", "The distance to the next band is the least at one k-point, among the states within 0.1 eV of the edge.", "Values are capped at 50 mₑ. A heavier mass is only rough, and the interpolation's noise can make it far too light.", "Coordinates of k are in the reciprocal axes of the conventional cell.", "The remaining notes are on the crystal's structure and ground state.", "The gap in r²SCAN is typically 20 to 30% too narrow, by our tests."], "caution": "The crystal's structure or ground state is in some doubt; see the notes after the results.", "structure": {"cell": {"a": 7.585, "c": 7.111}, "sites": [["K", "4a", 0, 0, 0], ["H", "8d", 0.3442, 0.25, 0.125], ["As", "4b", 0, 0, 0.5], ["O", "16e", 0.0915, 0.6585, 0.8865]], "relaxed_in": "r²SCAN", "starting_structure": "a calculated one from the Materials Project"}, "values": {"electron_mass_mₑ": 0.54, "electron_masses_by_direction_mₑ": {"in the ab plane": 0.52, "along c": 0.59}, "electron_density_of_states_mass_mₑ": 0.54, "effective_density_of_conduction_states_at_300_K_per_cm3": 9.9e+18, "conduction_bottom_at": "Γ", "distance_to_the_next_conduction_band_eV": 2.35, "hole_mass_mₑ": 27, "hole_masses_by_direction_mₑ": {"in the ab plane": 22, "along c": "over 50"}, "hole_density_of_states_mass_mₑ": 35, "effective_density_of_valence_states_at_300_K_per_cm3": 5.3e+21, "valence_top_at": "near k = (0.35, 0.35, 0.03)", "distance_to_the_next_valence_band_eV": 0.0}, "ground_state": {"method": "r²SCAN", "program": "dft", "energy_above_hull_meV_per_atom": 11, "magnetic_order": "none"}, "notes_on_the_results": {"notes": ["Holes, whose edge lies at a point near k = (0.35, 0.35, 0.03): 21.7 mₑ in the ab plane and 54 along c, with a harmonic mean of 27.1. Their density-of-states mass, with all bands and valleys, is 35.3 mₑ. At the edge's own wavevector, the next band lies 0.05 eV lower. Among the states within 0.1 eV of the edge, that vertical distance falls to zero.", "The remaining notes are on the crystal's structure and ground state.", "The crystal lies 11 meV per atom above another structure of this formula, one from the Materials Project in space group Fdd2."]}, "run_times": {"this_property": ["r²SCAN single point with band energies, 3 runs (16 atoms, 45 k-points): from 8 s (bands at 1 k-point) to 24 s (bands at 60 k-points) on 4 vCPUs (Intel Xeon), summing to 51 s.", "r²SCAN single point with band energies, 3 runs (16 atoms, 45 k-points): from 17 s to 32 s (both of those: bands at 320 k-points) on 16 vCPUs (Intel Xeon), summing to 71 s.", "BoltzTraP2, band interpolation and Boltzmann transport (16 atoms, 9 bands, 230 irreducible k-points): 6 s on 4 vCPUs (Intel Xeon).", "Together these used 23 vCPU-minutes."]}}